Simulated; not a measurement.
{"material": "amorphous SiO₂/largely crystalline HfO₂ with an oxide layer of 50% Ra and 50% Zr, at 10.9×10¹⁴ cations/cm²", "family": "thinner and thicker dipole layers between amorphous silica and largely crystalline hafnia", "design": {"dopant": "Ra", "codopant": "Zr", "share": 50, "cations": 12}, "added_cations_1e14_per_cm2": {"Ra": 5.44, "Zr": 5.44}, "method": "Learned potentials made this structure. NEP89 quenched the two films, and PET-MAD relaxed them, and then, with every mass set to 25 u, melted the middle of the stack at 5000 K, held it at 3200 K for 4.5 ps, cooled it to 1400 K in 9 ps and then to 100 K, and relaxed it. r²SCAN at 500 eV (PAW, Γ point, dipole correction) then relaxed it for up to 12 steps, towards 0.12 eV/Å. Atoms tagged 0 stayed where the potentials put them, and those tagged 2 moved as one body. The undoped stacks' and crystalline oxides' values were calculated beforehand in the DFT code, with the same PAW files. A threshold shift is the vacuum step of a blank, which is the same stack with a layer of HfO₂, less this stack's. The blank's layer has as many cations as this one. What HSE06 adds to the blank is taken from a blank with eight. No cell was tested for whether bonds still join the silica to the hafnia.", "check_against_measurements": "At this dose the method failed its check. With La, Al and Y, mean shifts from the blank were 0.37 V off, where predicting no shift gives 0.29, though the three came out in the measured order. From the stack with no layer, which wasn't the check's zero, they were 0.20 V off. The measured values were interpolated or scaled from other doses, and the other elements and quantities are unchecked at this one. No measured shift was compared for Ra. No measured shift was compared for Zr.", "limits": "There is no silicon channel, gate metal or fixed charge, and the layer was put at the interface by hand. The potentials have no explicit long-range electrostatics. PET-MAD's energies favour large dipoles more than r²SCAN's do, so it probably exaggerates differences between layers. The slab's free faces can set its gap. The melt's height is fixed by an assumed volume for each oxide, which the added thickness mostly repeats.", "note": "This is one small glass. Its step scatters from glass to glass by 0.6 to 1.2 V, depending on the layer, so only the mean of many is a prediction. A state's shares are as the DFT code divides it among the atoms, and another division would give other shares.", "zero_of_the_shifts": "The blank only adds HfO₂ to HfO₂, which should shift nothing, yet its vacuum step lies 0.41 ± 0.05 V from that of the stack with no layer, for an unknown cause. So the zero of these shifts is unsure by about that much, and those from the blank were mostly more negative than the measured ones.", "threshold_shift_of_all_cells_V": {"mean": -0.946, "standard_error": 0.072, "cells": 127, "mean_from_the_stack_with_no_layer": -0.534}, "r2SCAN": {"vacuum_step_hafnia_less_silica_eV": -1.658, "slab_gap_eV": 3.365, "highest_filled_state_shares": {"O": 0.93, "Si": 0.06, "Hf": 0.0, "Zr": 0.0, "Ra": 0.01}, "lowest_empty_state_shares": {"O": 0.36, "Si": 0.0, "Hf": 0.17, "Zr": 0.46, "Ra": 0.01}, "threshold_shift_V": -0.146, "largest_force_left_eV_per_angstrom": 0.599, "dopants": {"Ra": {"effective_coordination_number": 5.0, "oxygen_bond_angstrom": 2.73, "share_of_its_oxygens_on_Si": 0.52, "share_of_its_oxygens_on_Hf": 0.36}, "Zr": {"effective_coordination_number": 5.22, "oxygen_bond_angstrom": 2.078, "share_of_its_oxygens_on_Si": 0.19, "share_of_its_oxygens_on_Hf": 0.69}}, "Si_O_Si_bridges": 41, "oxygens_on_one_Si": 13, "O_O_bonds": 0}, "structure_from_the_learned_potentials": {"cell_angstrom": [10.5, 10.5, 31.0], "elements": "O O Si O O O O Si O O O Si O O O Si O Si Si O O O O O O O Si O Si Si O O O Si O O Si O Si O Si O O O O Si O O Si O Si O O O O Si O O Si O O Si Si O O Si Si O Si Si O O O O Hf O O O O O O O O O Hf Hf O Hf Hf O O Hf O Hf O O O Hf O Hf Hf O O O O O O Hf Hf O O O Hf Hf O O Hf O Hf O O Hf O O O Hf O O O O Hf Hf O Hf O O O Hf O O O O Hf Hf O Zr Ra O O O Zr Zr Zr O O Ra Zr Ra O O O Ra O Ra O O O O Zr Ra O O O O", "tags": "100010011000011001001011001001101010111110011001111100111000010011110011221211122212221211122112112121212221221112121211222212211112221121112121111111111111111111111111111111", "positions_angstrom": [[5.186, 6.918, 8.652], [10.329, 9.98, 5.428], [3.38, 1.358, 6.131], [6.757, 5.049, 8.325], [0.591, 9.28, 9.985], [6.169, 8.656, 5.628], [4.841, 9.188, 7.81], [5.098, 10.388, 10.981], [2.049, 3.019, 17.457], [3.032, 5.545, 5.203], [8.821, 7.913, 5.504], [7.364, 7.682, 6.171], [7.902, 3.769, 6.356], [7.383, 6.818, 10.317], [4.383, 1.098, 10.169], [0.332, 0.782, 6.246], [10.494, 8.426, 7.536], [4.798, 1.919, 8.815], [10.331, 9.633, 8.625], [9.469, 2.91, 8.352], [9.31, 4.03, 10.786], [4.723, 3.605, 8.952], [2.912, 3.049, 12.606], [6.42, 1.364, 8.676], [10.488, 4.592, 6.648], [1.016, 7.548, 5.237], [10.366, 3.457, 9.66], [3.54, 8.05, 5.865], [9.413, 3.357, 6.791], [4.324, 8.232, 9.013], [8.025, 2.851, 12.913], [0.295, 0.471, 7.85], [0.99, 2.663, 10.543], [10.304, 8.426, 5.906], [6.715, 10.496, 10.904], [1.853, 0.997, 5.81], [1.646, 8.1, 10.477], [0.914, 6.798, 10.913], [3.602, 3.693, 13.976], [8.512, 6.718, 16.416], [1.566, 2.235, 12.041], [9.912, 2.078, 5.924], [6.963, 6.157, 5.868], [8.52, 1.658, 10.529], [0.769, 4.677, 9.093], [3.625, 4.202, 5.969], [1.872, 6.428, 7.368], [4.884, 8.89, 10.385], [6.813, 6.806, 8.872], [2.759, 8.04, 9.255], [5.682, 4.468, 9.897], [2.007, 0.706, 11.745], [3.558, 1.579, 7.738], [3.666, 2.724, 5.279], [2.988, 7.24, 21.789], [7.612, 0.625, 9.649], [0.416, 2.379, 13.13], [4.324, 0.111, 5.664], [2.386, 6.914, 5.884], [5.187, 4.408, 6.336], [7.48, 7.823, 7.771], [2.746, 10.048, 12.581], [4.714, 9.126, 6.209], [2.556, 3.998, 7.192], [2.47, 8.656, 11.798], [8.113, 3.017, 11.348], [8.569, 7.146, 14.813], [4.41, 10.292, 12.464], [6.7, 4.818, 6.713], [1.29, 4.928, 7.604], [6.742, 3.554, 10.67], [8.703, 10.09, 8.998], [6.375, 5.829, 25.733], [1.125, 8.583, 23.972], [4.894, 6.417, 18.207], [1.117, 5.855, 23.781], [2.165, 10.005, 14.055], [1.371, 2.13, 19.874], [2.903, 4.637, 22.102], [4.629, 8.585, 23.961], [4.628, 0.61, 23.776], [6.376, 0.579, 25.728], [9.962, 9.999, 22.015], [2.873, 5.83, 25.727], [9.878, 9.703, 24.27], [8.123, 1.866, 25.365], [6.58, 7.276, 18.87], [8.124, 7.115, 25.363], [2.882, 3.419, 20.338], [4.91, 4.586, 13.728], [1.054, 9.635, 17.008], [4.625, 1.868, 25.359], [4.624, 3.334, 23.97], [6.251, 3.486, 20.382], [6.286, 4.692, 22.15], [9.875, 8.268, 25.797], [1.176, 10.138, 19.875], [8.147, 1.03, 21.623], [6.373, 8.27, 25.784], [4.598, 6.045, 21.758], [4.625, 7.12, 25.354], [2.775, 9.994, 22.117], [6.373, 3.02, 25.794], [6.306, 2.111, 17.224], [1.121, 3.331, 23.97], [9.872, 5.826, 25.733], [8.131, 8.58, 23.972], [1.035, 0.968, 21.637], [9.87, 4.45, 24.263], [9.872, 3.018, 25.79], [6.499, 10.016, 22.064], [9.496, 8.256, 18.28], [7.937, 6.023, 21.639], [2.872, 4.451, 24.263], [7.42, 8.275, 14.753], [2.878, 8.27, 25.784], [4.618, 0.727, 21.724], [9.878, 0.578, 25.742], [9.875, 8.902, 20.137], [0.856, 7.604, 20.536], [2.872, 3.019, 25.79], [2.878, 9.702, 24.259], [8.13, 0.604, 23.785], [4.626, 5.855, 23.777], [2.984, 1.994, 21.787], [1.123, 1.866, 25.362], [2.879, 0.578, 25.726], [3.292, 0.751, 17.638], [4.614, 9.742, 20.348], [6.443, 9.76, 18.349], [6.561, 8.866, 20.244], [6.375, 4.451, 24.264], [8.121, 3.327, 23.97], [1.122, 7.117, 25.361], [1.576, 4.919, 19.94], [9.847, 5.258, 21.944], [8.122, 5.854, 23.781], [1.241, 5.948, 21.616], [2.369, 4.606, 14.636], [6.228, 2.037, 21.812], [1.12, 0.608, 23.781], [8.249, 10.257, 19.979], [6.382, 9.703, 24.259], [7.721, 0.858, 18.023], [3.612, 7.628, 19.008], [0.248, 7.587, 16.79], [9.82, 3.931, 18.899], [8.113, 10.156, 16.475], [5.482, 7.365, 16.55], [4.7, 5.024, 20.004], [1.246, 0.918, 18.041], [7.277, 8.336, 16.992], [2.747, 8.736, 20.436], [8.432, 7.803, 20.925], [6.085, 7.28, 21.54], [7.005, 3.842, 14.988], [4.24, 2.454, 17.25], [0.26, 5.373, 12.76], [9.848, 2.056, 21.716], [4.919, 5.463, 10.798], [4.173, 4.675, 17.324], [9.91, 0.179, 14.068], [4.56, 2.518, 19.54], [5.882, 6.967, 12.49], [7.688, 2.196, 19.764], [0.277, 5.468, 16.957], [8.33, 5.945, 13.785], [2.242, 7.013, 16.628], [2.153, 4.946, 16.575], [3.585, 9.234, 15.998], [10.125, 7.759, 14.804], [4.038, 2.627, 15.201], [7.654, 4.912, 20.027], [9.768, 1.441, 17.825]]}, "structure_after_r2SCAN": {"cell_angstrom": [10.5, 10.5, 31.0], "elements": "O O Si O O O O Si O O O Si O O O Si O Si Si O O O O O O O Si O Si Si O O O Si O O Si O Si O Si O O O O Si O O Si O Si O O O O Si O O Si O O Si Si O O Si Si O Si Si O O O O Hf O O O O O O O O O Hf Hf O Hf Hf O O Hf O Hf O O O Hf O Hf Hf O O O O O O Hf Hf O O O Hf Hf O O Hf O Hf O O Hf O O O Hf O O O O Hf Hf O Hf O O O Hf O O O O Hf Hf O Zr Ra O O O Zr Zr Zr O O Ra Zr Ra O O O Ra O Ra O O O O Zr Ra O O O O", "tags": "100010011000011001001011001001101010111110011001111100111000010011110011221211122212221211122112112121212221221112121211222212211112221121112121111111111111111111111111111111", "positions_angstrom": [[5.196, 6.932, 8.631], [10.329, 9.98, 5.428], [3.38, 1.358, 6.131], [6.757, 5.049, 8.325], [0.62, 9.329, 9.965], [6.169, 8.656, 5.628], [4.841, 9.188, 7.81], [5.078, 10.406, 10.979], [2.42, 4.249, 17.759], [3.032, 5.545, 5.203], [8.821, 7.913, 5.504], [7.364, 7.682, 6.171], [7.902, 3.769, 6.356], [7.439, 6.882, 10.288], [4.38, 1.12, 10.169], [0.332, 0.782, 6.246], [10.494, 8.426, 7.536], [4.795, 1.927, 8.811], [10.331, 9.633, 8.625], [9.469, 2.91, 8.352], [9.27, 4.03, 10.754], [4.723, 3.605, 8.952], [2.827, 3.288, 12.521], [6.406, 1.342, 8.646], [10.488, 4.592, 6.648], [1.016, 7.548, 5.237], [10.35, 3.484, 9.642], [3.54, 8.05, 5.865], [9.413, 3.357, 6.791], [4.329, 8.236, 9.001], [8.003, 2.772, 12.853], [0.295, 0.471, 7.85], [0.959, 2.678, 10.502], [10.304, 8.426, 5.906], [6.698, 10.512, 10.902], [1.853, 0.997, 5.81], [1.662, 8.129, 10.42], [0.917, 6.833, 10.811], [3.507, 4.034, 13.82], [8.354, 7.138, 16.406], [1.553, 2.331, 12.007], [9.912, 2.078, 5.924], [6.963, 6.157, 5.868], [8.523, 1.628, 10.483], [0.747, 4.705, 9.084], [3.625, 4.202, 5.969], [1.872, 6.428, 7.368], [4.88, 8.913, 10.366], [6.817, 6.815, 8.876], [2.766, 8.053, 9.196], [5.699, 4.465, 9.881], [2.068, 0.828, 11.73], [3.558, 1.579, 7.738], [3.666, 2.724, 5.279], [2.567, 8.049, 21.696], [7.594, 0.604, 9.62], [0.412, 2.49, 13.095], [4.324, 0.111, 5.664], [2.386, 6.914, 5.884], [5.187, 4.408, 6.336], [7.48, 7.823, 7.771], [2.697, 10.088, 12.533], [4.714, 9.126, 6.209], [2.556, 3.998, 7.192], [2.48, 8.728, 11.705], [8.105, 2.988, 11.29], [8.628, 7.459, 14.814], [4.396, 10.31, 12.47], [6.7, 4.818, 6.713], [1.29, 4.928, 7.604], [6.728, 3.497, 10.623], [8.693, 10.068, 8.985], [6.035, 6.679, 25.346], [0.785, 9.433, 23.585], [4.667, 7.144, 17.789], [0.776, 6.705, 23.394], [2.101, 10.018, 13.986], [1.034, 2.82, 19.464], [2.596, 5.465, 21.713], [4.289, 9.435, 23.574], [4.287, 1.46, 23.389], [6.035, 1.429, 25.341], [9.62, 10.769, 21.675], [2.532, 6.68, 25.34], [9.537, 10.553, 23.883], [7.783, 2.716, 24.978], [6.36, 7.92, 18.554], [7.784, 7.965, 24.976], [2.536, 4.193, 19.881], [4.807, 4.893, 13.52], [1.188, 10.049, 16.991], [4.285, 2.718, 24.972], [4.283, 4.183, 23.583], [5.987, 4.197, 20.098], [5.915, 5.491, 21.769], [9.534, 9.118, 25.41], [0.863, 10.826, 19.658], [7.837, 1.766, 21.252], [6.032, 9.12, 25.397], [4.214, 6.879, 21.221], [4.284, 7.97, 24.967], [2.477, 10.816, 21.761], [6.032, 3.87, 25.407], [6.172, 2.76, 17.045], [0.78, 4.181, 23.582], [9.532, 6.676, 25.346], [7.791, 9.43, 23.585], [0.72, 1.78, 21.272], [9.53, 5.3, 23.876], [9.531, 3.868, 25.403], [6.175, 10.8, 21.661], [9.318, 9.068, 17.925], [7.59, 6.747, 21.271], [2.531, 5.301, 23.876], [7.568, 8.658, 14.542], [2.538, 9.119, 25.397], [4.297, 1.627, 21.256], [9.538, 1.427, 25.355], [9.568, 9.605, 19.855], [0.608, 8.305, 20.089], [2.532, 3.869, 25.403], [2.538, 10.552, 23.872], [7.79, 1.454, 23.398], [4.286, 6.705, 23.39], [2.598, 2.808, 21.431], [0.783, 2.716, 24.975], [2.539, 1.428, 25.339], [2.85, 1.703, 17.341], [4.27, 10.556, 19.969], [6.163, 10.389, 17.996], [6.176, 9.558, 19.917], [6.035, 5.301, 23.877], [7.781, 4.176, 23.583], [0.782, 7.967, 24.974], [1.126, 5.601, 19.681], [9.511, 6.012, 21.645], [7.782, 6.704, 23.394], [0.893, 6.7, 21.278], [2.331, 5.021, 14.473], [5.986, 2.828, 21.582], [0.78, 1.458, 23.394], [7.946, 10.92, 19.634], [6.041, 10.552, 23.872], [7.515, 1.426, 17.741], [3.778, 8.044, 19.469], [0.318, 8.212, 16.752], [9.501, 4.602, 18.526], [7.81, 10.807, 16.114], [5.34, 8.169, 16.229], [4.368, 5.554, 19.619], [0.951, 1.37, 17.854], [7.188, 8.906, 16.701], [2.483, 9.433, 20.268], [8.156, 8.495, 20.573], [5.836, 8.022, 21.296], [6.894, 4.143, 14.739], [4.179, 3.198, 17.104], [0.219, 5.406, 12.682], [9.53, 2.828, 21.365], [5.013, 5.525, 10.749], [4.496, 5.35, 16.831], [9.441, 0.434, 13.732], [4.349, 2.982, 19.453], [5.906, 7.194, 12.421], [7.412, 2.853, 19.467], [0.436, 6.172, 16.769], [8.433, 6.214, 13.839], [2.651, 7.599, 16.89], [2.298, 5.682, 16.368], [3.752, 10.246, 15.779], [10.153, 8.173, 14.859], [3.907, 3.01, 15.09], [7.39, 5.58, 19.693], [9.557, 1.988, 17.478]]}, "run_times": ["melt and quench of 2 cells with the learned potential PET-MAD, 64 runs (174 atoms): 2,303 to 6,166 s each on 4 vCPUs (AMD EPYC, Intel Xeon).", "r²SCAN relaxation, 127 runs (174 atoms): 258 to 2,136 s each on 16 vCPUs (AMD EPYC, Intel Xeon).", "HSE06 single point, 4 runs (174 atoms): 678 to 1,135 s each on 16 vCPUs (AMD EPYC)."]}